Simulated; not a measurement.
{"formula": "Rb4Ca3H10", "space_group": "I4/mmm", "property": "electric field gradients and quadrupole couplings", "method": {"name": "r²SCAN", "program": "dft", "known_error": "In our tests on 74 crystals, 83 quadrupole couplings of various elements lay typically 10% from the measured ones, and within 25% four times in five, though small ones can be far off."}, "notes": ["The gradients are for atoms at rest. Vzz is the tensor's principal value of largest size. A coupling is the size of eQVzz/h, for the isotope's tabulated quadrupole moment Q (Stone, IAEA, INDC(NDS)-0833, 2021). A site's number counts its element's sites in the structure's order.", "Our tests had no ²H.", "The remaining notes are on the crystal's structure and ground state.", "The gap in r²SCAN is typically 20 to 30% too narrow, by our tests."], "structure": {"cell": {"a": 4.504, "c": 32.804}, "sites": [["Rb", "4e", 0, 0, 0.2963], ["Rb", "4e", 0, 0, 0.4314], ["Ca", "2a", 0, 0, 0], ["Ca", "4e", 0, 0, 0.1381], ["H", "4c", 0, 0.5, 0], ["H", "4e", 0, 0, 0.069], ["H", "4e", 0, 0, 0.2079], ["H", "8g", 0, 0.5, 0.1376]], "relaxed_in": "r²SCAN", "starting_structure": "a calculated one from the Alexandria database"}, "values": {"sites": {"Rb1": {"Vzz_1e21_V_per_m2": -1.49, "asymmetry": 0.0, "Vzz_axis": "along c (towards a neighbouring H)", "isotope": "87Rb", "quadrupole_coupling_size_MHz": 4.82, "highest_NQR_line_MHz": 2.41}, "Rb2": {"Vzz_1e21_V_per_m2": 0.165, "asymmetry": 0.0, "Vzz_axis": "along c", "isotope": "87Rb", "quadrupole_coupling_size_MHz": 0.533, "highest_NQR_line_MHz": 0.267}, "Ca1": {"Vzz_1e21_V_per_m2": 0.097, "asymmetry": 0.0, "isotope": "43Ca", "quadrupole_coupling_size_MHz": 0.096, "highest_NQR_line_MHz": 0.021}, "Ca2": {"Vzz_1e21_V_per_m2": -0.124, "asymmetry": 0.0, "isotope": "43Ca", "quadrupole_coupling_size_MHz": 0.122, "highest_NQR_line_MHz": 0.026}, "H1": {"Vzz_1e21_V_per_m2": 0.42, "asymmetry": 0.0, "isotope": "2H", "quadrupole_coupling_size_MHz": 0.029, "highest_NQR_line_MHz": 0.022}, "H2": {"Vzz_1e21_V_per_m2": 0.41, "asymmetry": 0.0, "isotope": "2H", "quadrupole_coupling_size_MHz": 0.028, "highest_NQR_line_MHz": 0.021}, "H3": {"Vzz_1e21_V_per_m2": 0.21, "asymmetry": 0.0, "isotope": "2H", "quadrupole_coupling_size_MHz": 0.015, "highest_NQR_line_MHz": 0.011}, "H4": {"Vzz_1e21_V_per_m2": 0.42, "asymmetry": 0.01, "isotope": "2H", "quadrupole_coupling_size_MHz": 0.029, "highest_NQR_line_MHz": 0.022}}}, "ground_state": {"method": "r²SCAN", "program": "dft", "energy_above_hull_meV_per_atom": 7, "magnetic_order": "none"}, "run_times": {"this_property": ["r²SCAN single point with electric field gradients (17 atoms, 128 k-points): 13 s on 4 vCPUs (Intel Xeon)."]}}